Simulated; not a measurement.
{"formula": "Ba2CeBr8", "space_group": "C2/m", "property": "relaxed structure and formation energy", "method": {"name": "r²SCAN+rVV10", "program": "dft", "known_error": "On compounds with a large volume per atom in our tests, it missed measured formation enthalpies by 0.06 eV per atom and volumes by 1.7% on average. Its competing phases and elements may have used any of our builds. Put on one zero, their energies agreed within 0.13 meV per atom in nine of ten, but about one magnetic run in fifty ended in another state."}, "notes": ["A learned potential took the relaxation's first steps, and DFT finished it. No distortion of lower symmetry was looked for, except any that an order of spins or orbitals brings, so the crystal may be unstable against one.", "The hull is built from a list of measured and predicted phases of these elements, in the same method. Most of those were relaxed by a learned potential and then loosely by DFT, which in a few left the potential's cell as it was.", "A label such as Br1 counts that element's sites, in the structure's order.", "The formation energy is relative to bcc Ba, fcc Ce and solid Br₂.", "Our list of phases has no other structure of this formula, so none was compared.", "r²SCAN leaves the 4f electron of trivalent Ce at the Fermi level, which can make an insulator a metal. A partly filled 4f shell has several states in r²SCAN, and a calculation can end in one that is up to 0.1 eV per atom above the lowest."], "caution": "Some of these results are doubtful; see the notes after them.", "structure": {"cell": {"a": 16.054, "b": 6.826, "c": 7.962, "beta": 95.23}, "sites": [["Ba", "4i", 0.1416, 0, 0.5598], ["Ce", "2a", 0, 0, 0], ["Br", "4i", 0.1713, 0, 0.9711], ["Br", "4i", 0.3141, 0, 0.4128], ["Br", "8j", 0.0192, 0.2568, 0.2719]], "relaxed_in": "r²SCAN+rVV10", "before_relaxation": {"source": "a calculated one from the Alexandria database", "space_group": "C2/m", "cell": {"a": 17.045, "b": 6.869, "c": 8.074, "beta": 92.26}, "sites": [["Ba", "4i", 0.1404, 0, 0.544], ["Ce", "2a", 0, 0, 0], ["Br", "4i", 0.1616, 0, 0.954], ["Br", "4i", 0.3141, 0, 0.4346], ["Br", "8j", 0.0181, 0.2552, 0.2698]]}}, "values": {"formation_energy_eV_per_atom": -2.084, "energy_above_hull_meV_per_atom": 108, "cohesive_energy_eV_per_atom": 3.96, "band_gap_eV": 1.04, "gap_is_direct": true, "least_direct_gap_eV": 1.04, "density_g_per_cm3": 4.03, "volume_Å3_per_atom": 39.5, "magnetic_order": "none", "dimensions_of_bonding": 3, "is_polar": false, "nearest_neighbours_Å": {"Ce–Br": 2.78, "Ba–Br": 3.1}, "neighbours": {"Ba": "8 Br at 3.10 to 3.49 Å", "Ce": "6 Br at 2.78 Å [CeBr₆ octahedron, angles 78 to 102°]", "Br1": "1 Ce at 2.78 Å and 1 Ba at 3.27 Å", "Br2": "3 Ba (1 at 3.10 and 2 at 3.49 Å)", "Br3": "1 Ce at 2.78 Å and 2 Ba at 3.37 and 3.49 Å"}, "lowest_mixture_of_other_formulas": [{"formula": "BaBr2", "space_group": "Pnma", "share_of_atoms": 0.545, "formation_energy_eV_per_atom": -2.556, "structure_is_from": "the Materials Project"}, {"formula": "CeBr4", "space_group": "I4_1/a", "share_of_atoms": 0.455, "formation_energy_eV_per_atom": -1.754, "structure_is_by_analogy": true}], "energy_above_that_mixture_meV_per_atom": 108}, "notes_on_the_results": {"notes": ["Through its 8 Br, Ba shares faces with 1 Ba and 1 Ce, edges with 2 Ba and 1 Ce, and corners with 2 Ba. Through its 6 Br, Ce shares faces with 2 Ba, and edges with 2 Ba.", "No moments survive from a start with parallel spins.", "The band gap is direct, at Γ. The valence bands are as high at the zone-boundary point k = (1, 0, 0), to within 0.01 eV. Here k is in the reciprocal axes of the conventional cell.", "At its size, the gap in r²SCAN+rVV10 is typically 20 to 40% too narrow, by our tests, and can be under half the real one.", "Its Ce comes out tetravalent, with no moment, which is doubtful in a compound without N, O, F or Cl: in our tests Ce was trivalent in all 30 such compounds that had a gap and a measured structure, though most of their formulas ask for that. So the real crystal, if it exists, may have moments on Ce, and then a narrower gap or none, whatever the method's usual error."]}, "run_times": {"relaxation_and_ground_state": ["The learned potential PET-MAD, first guess at the structure, which DFT may not use (11 atoms): 17 s on 4 vCPUs (AMD EPYC).", "r²SCAN+rVV10 single point (11 atoms, 24 k-points, spin-polarised): 37 s on 4 vCPUs (Intel Xeon).", "r²SCAN+rVV10 relaxation, 3 runs (11 atoms): from 9 s (100 k-points, 2 steps) to 20 s (50 k-points, 8 steps) on 16 vCPUs (Intel Xeon), summing to 44 s.", "r²SCAN+rVV10 single point with band energies (11 atoms, 30 k-points, bands at 64 k-points): 10 s on 16 vCPUs (Intel Xeon).", "r²SCAN+rVV10 single point with band energies (11 atoms, 30 k-points, bands at 11 k-points): 15 s on 4 vCPUs (Intel Xeon).", "Together these used 19 vCPU-minutes."]}}